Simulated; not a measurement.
{"formula": "Mg2Mo3O8", "space_group": "P6_3mc", "property": "point defect", "of": {"defect": "Mg vacancy", "site": ["Mg", "2b", "1/3", "2/3", 0]}, "method": {"name": "HSE06 supercell at one k-point, with the atoms held where r²SCAN left them after a search in PBEsol, and corrected for its size, with a higher spin's energy counted from its closed shell's by a second code", "program": "VASP 6.6.1, with our DFT code for the band gap and the permittivities, our DFT code for the energy of a higher spin against its closed shell, and pydefect 0.10.1 for the correction", "known_error": "This sort of defect wasn't checked systematically, but donors' levels deeper than 0.1 eV were 0.3 eV from measured ones on average, and anion vacancies' 0.5 eV; it binds localised holes less deeply than our study in r²SCAN, by up to 2 eV in the widest gaps. None of those checks against measurement had a state whose energy was counted from its closed shell's by a second code, as one is here."}, "notes": ["At a charge of 0 or above, the vacancy's holes can bond the anions around it in many ways. So further starting structures brought those anions together, or moved one towards the empty site. The most promising new structures, if any, were also relaxed in r²SCAN, and count where it finds them clearly lower. A still lower one isn't ruled out.", "In such a compound of Mo, HSE06's gap may be too wide as well as too narrow, and the levels' depths err with it.", "The remaining notes are on the crystal's structure and ground state.", "The gap in r²SCAN is typically 20 to 30% too narrow, by our tests."], "caution": "Some of these results are doubtful; see the notes after them.", "values": {"host_band_gap_eV": 2.98, "stable_charges": null, "transition_levels": [{"charges": "+4/+3", "above_valence_band_eV": null, "below_conduction_band_eV": null}, {"charges": "+3/+2", "above_valence_band_eV": null, "below_conduction_band_eV": null}, {"charges": "+2/+1", "above_valence_band_eV": null, "below_conduction_band_eV": null}, {"charges": "+1/0", "above_valence_band_eV": null, "below_conduction_band_eV": null}, {"charges": "0/-1", "above_valence_band_eV": null, "below_conduction_band_eV": null}, {"charges": "-1/-2", "above_valence_band_eV": 1.39, "below_conduction_band_eV": 1.59}]}, "structure": {"cell": {"a": 5.754, "c": 9.923}, "sites": [["Mg", "2b", "1/3", "2/3", 0], ["Mg", "2b", "1/3", "2/3", 0.4355], ["Mo", "6c", 0.1455, 0.8545, 0.6968], ["O", "2a", 0, 0, 0.0543], ["O", "2b", "1/3", "2/3", 0.8024], ["O", "6c", 0.1674, 0.8326, 0.3138], ["O", "6c", 0.4875, 0.5125, 0.5806]], "relaxed_in": "r²SCAN", "starting_structure": "a measured one from the Crystallography Open Database"}, "ground_state": {"method": "r²SCAN", "program": "our DFT code", "energy_above_hull_meV_per_atom": 0, "magnetic_order": "none"}, "notes_on_the_results": {"notes": ["Charges from +4 to −2 were calculated, in a supercell of 78 atoms whose images lie 9.9 Å apart. There, at one mean-value k-point, away from Γ, VASP relaxed 33 defect structures with PBEsol, and then, with r²SCAN, the best at each charge that the defect held. A relaxation stops, often at its first step in the second functional, once it is predicted to gain under 4 meV more in the first or 8 meV in the second, and that gain is counted. One that runs out of steps may have up to 50 meV left. The size correction (after Kumagai and Oba) uses a static permittivity of 6.8 to 13.8 by axis. Of two sites it is on the one that is lowest at a charge of −2, by 0.16 eV in PBEsol. Its other charges were started only there, and on another site its levels may differ.", "VASP then ran HSE06 on eight of the defect's structures and on the perfect cell, with the atoms held. Those are the states that were stable in r²SCAN or might become so, and the hybrid hasn't tested any other charge. The valence-band top is the perfect cell's highest level, moved by r²SCAN's step from its k-point to the true top, and the gap of 3.0 eV is HSE06's by our DFT code.", "The study in r²SCAN has these doubts. At a charge of +1, but for the move of the valence-band top to HSE06's, holes are bound hardly more deeply than in the perfect crystal, if at all, and may lie on the host. So that charge isn't counted. The state at a charge of 0 came out unstable beside a stable one with an odd electron, from whose structure it wasn't started. So a lower form or spin of it may have been missed, and its energy and levels aren't settled. With the Fermi level at the valence-band top, Mo on Mg's site and a distant vacancy of Mo together cost 1.7 eV less, so there this vacancy may turn into such a pair. By this method a hole also traps itself in the perfect crystal, by 0.61 eV, so no more than the rest of its depth binds it to the defect. Whether a charge more positive than 0 is stable isn't known, since that turns on an energy that this method can't give. The hybrid ran only on its structures, so a level beside a charge of +1 and 0 isn't settled here either.", "As the Fermi level rises through the gap, the defect's charge seems to go from +4 to +3, then +2, then +1, then 0, then −1, then −2. (+4/+3) isn't settled, and came out 0.38 eV above the valence-band top and 2.61 eV below the conduction-band bottom. (+1/0) isn't settled, and came out 0.81 eV above the valence-band top and 2.17 eV below the conduction-band bottom. (0/−1) isn't settled, and came out 1.04 eV above the valence-band top and 1.94 eV below the conduction-band bottom. (−1/−2) lies 1.39 eV above the valence-band top and 1.59 eV below the conduction-band bottom.", "At a charge of −2, its 4 nearest O (at first 1.96 Å away) move about 0.1 Å outwards. At a charge of −1, with one unpaired electron and 79% of the atoms' spin on two Mo, its 4 nearest O (at first 1.96 Å away) move about 0.1 Å outwards. At a charge of 0, with two unpaired electrons and 73% of the atoms' spin on four Mo, its 4 nearest O (at first 1.96 Å away) move about 0.1 Å outwards. At a charge of +1, with one unpaired electron and 83% of the atoms' spin on two Mo, its 4 nearest O (at first 1.96 Å away) move about 0.05 Å outwards. At a charge of +2, its 4 nearest O (at first 1.96 Å away) move about 0.05 Å outwards.", "Where a closed shell's last filled and first empty orbitals lay close in energy and were at least partly localised, our DFT code relaxed it in r²SCAN both without spin and as a triplet. For the charge of +4, where they lay 0.54 eV apart, the triplet was then relaxed in VASP too, and there it lies 0.02 eV lower than the closed shell, and so takes its place. So the spin at +4 is unsure in r²SCAN. The same test on that triplet gave a quintet, which lies 0.33 eV higher than the triplet. For the charge of +2, where they lay 0.27 eV apart, the triplet lies 0.07 eV higher than the closed shell. So the spin at +2 is unsure in r²SCAN. For the charge of 0, where they lay 0.39 eV apart, the triplet was then relaxed in VASP too, and there it lies 0.63 eV lower than the closed shell once the spread carriers have moved with the band edges (0.04 eV lower before), and so takes its place. Our DFT code then ran HSE06 on both spins, each held at its own structure in r²SCAN. The higher spin's energy is VASP's for the closed shell plus our DFT code's difference, and its atoms' spins are our DFT code's, by Hirshfeld's partition. In HSE06 the triplet at +4 is 0.07 eV lower than the closed shell, and takes its place. That is too near for HSE06 to settle the spin. In HSE06 the quintet at +4 is 0.25 eV higher than the closed shell. At the triplet's structure instead, the quintet lies 0.86 eV higher than the closed shell. In HSE06 the triplet at +2 is 0.04 eV higher than the closed shell. That is too near for HSE06 to settle the spin. In HSE06 the triplet at 0 is 0.08 eV lower than the closed shell, and takes its place. That is too near for HSE06 to settle the spin. No state with opposed spins and no net moment was sought.", "At a charge of +4, HSE06 leaves a force of 1.0 eV/Å, net of any in the perfect cell, on an atom, so that state might gain up to some tenths of an eV by relaxing. With self-interaction taken out, the study in r²SCAN traps a hole 1.49 eV from the valence-band top, at a charge of −1. Methods can differ by half an eV or more on such a carrier, even on one structure.", "Each charge's spin was chosen at a k-point that splits degenerate levels, and in PBEsol unless another came close there or a triplet was run as above, so a higher one may be the true one.", "Separate calculations, on this crystal or similar ones, suggest that, at a charge of +2, the vacancy may have a lower structure than this search found, in which an atom of another element has left its own site for the empty one. So the values that this is estimated to change most aren't given, and others may be off by some tenths of an eV. The other values and notes are for the structures that were found, which may persist behind a barrier that wasn't calculated."]}, "run_times": {"this_property": ["Our DFT code, r²SCAN single point (26 atoms, 48 k-points): 14 s on 4 vCPUs (Intel Xeon).", "Our DFT code, HSE06 single point with band energies (26 atoms, 48 k-points, bands at 1 k-point): 59 s on 16 vCPUs (AMD EPYC).", "Our DFT code, r²SCAN single point with band energies (26 atoms, 75 k-points, bands at 4 k-points): 21 s on 4 vCPUs (Intel Xeon).", "Our DFT code, r²SCAN DFPT Γ-point phonons, permittivity and Born charges with their ground state (26 atoms, 75 k-points, further k-points of its own for the field's response): 3.0 min on 16 vCPUs (Intel Xeon).", "pydefect, finite-size charge corrections, 51 runs: 1 to 5 s each on 4 vCPUs, summing to 2.2 min.", "Our DFT code, r²SCAN relaxation of a supercell's atoms, to compare its spins, 8 runs (77 atoms, 1 k-point): from 37 s (2 steps) to 29 min (spin-polarised, 12 steps) on 4 vCPUs (Intel Xeon), summing to 67 min.", "Our DFT code, HSE06 single point of a supercell, to compare its spins, 8 runs (77 atoms, 1 k-point): from 2.8 min to 6.9 min (spin-polarised) on 4 vCPUs (Intel Xeon), summing to 41 min.", "Its runs, timed or not, include those on the perfect crystal, and the semilocal search for the defect's structures."]}}